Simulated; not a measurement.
{"formula": "Y3CBi", "space_group": "Cmmm", "property": "electric field gradients and quadrupole couplings", "method": {"name": "r²SCAN", "program": "dft", "known_error": "In our tests on 74 crystals, 83 quadrupole couplings of various elements lay typically 10% from the measured ones, and within 25% four times in five, though small ones can be far off."}, "notes": ["The gradients are for atoms at rest. Vzz is the tensor's principal value of largest size. A coupling is the size of eQVzz/h, for the isotope's tabulated quadrupole moment Q (Stone, IAEA, INDC(NDS)-0833, 2021, and for Bi arXiv:2503.19488). A site's number counts its element's sites in the structure's order. The gradients are calculated with harder PAW data than usual, which can change the gradients at elements other than Bi by about a tenth.", "Spin–orbit coupling is left out, which can move the gradients at and beside Bi. In our tests it moved some heavy elements' by next to nothing, and Bi's in Bi₂Se₃ by over half."], "caution": "Some of these results are doubtful; see the notes after them.", "structure": {"cell": {"a": 6.846, "b": 14.604, "c": 4.866}, "sites": [["Y", "4e", 0.25, 0.25, 0], ["Y", "4g", 0.2371, 0, 0], ["Y", "4j", 0, 0.1299, 0.5], ["C", "4i", 0, 0.128, 0], ["Bi", "4j", 0, 0.3638, 0.5]], "relaxed_in": "r²SCAN", "starting_structure": "a calculated one from the Open Quantum Materials Database"}, "values": {"sites": {"Y1": {"Vzz_1e21_V_per_m2": -24.1, "asymmetry": 0.03}, "Y2": {"Vzz_1e21_V_per_m2": 6.88, "asymmetry": 0.99}, "Y3": {"Vzz_1e21_V_per_m2": -23.5, "asymmetry": 0.51}, "C": {"Vzz_1e21_V_per_m2": -0.46, "asymmetry": 0.06}, "Bi": {"Vzz_1e21_V_per_m2": 6.11, "asymmetry": 0.6, "Vzz_axis": "along c", "isotope": "209Bi", "quadrupole_coupling_size_MHz": 62.3, "highest_NQR_line_MHz": 10.1}}}, "ground_state": {"method": "r²SCAN", "program": "dft", "energy_above_hull_meV_per_atom": 0, "magnetic_order": "none"}, "notes_on_the_results": {"notes": ["By Löwdin's projections, Bi's p orbital along the axis of Vzz holds 1.28 electrons, and the two across it 1.28 each on average. These counts move charge from anions to cations, so they compare only between sites with like neighbours, and to about 0.03 electron. In our tests an imbalance of under 0.2 electron followed the gradient poorly.", "At Y1, Y2, Y3 and C, a coarser mesh of k-points may change the gradient by up to a quarter, or by 0.04 × 10²¹ V/m² where it is small.", "Where the asymmetry is near 1, Vzz's sign and axis say little."]}, "run_times": {"this_property": ["r²SCAN single point with electric field gradients, 2 runs (10 atoms, 800 eV cutoff): 27 s (880 k-points) and 51 s (1,536 k-points) on 16 vCPUs (AMD EPYC).", "r²SCAN single point (10 atoms, 384 k-points): 34 s on 4 vCPUs (AMD EPYC).", "Together these used 23 vCPU-minutes."]}}